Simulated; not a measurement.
{"formula": "CrRuSb6", "space_group": "C2/m", "property": "plasma frequency and Fermi velocity", "method": {"name": "r²SCAN+rVV10", "program": "The DFT code and BoltzTraP2 26.3.1", "known_error": "In our tests on 28 metals, its plasma frequencies missed the measured ones by 13% in the median and were mostly too high, most of all in the magnets Fe and FeSn, at 1.7 and 2.6 times the measured."}, "notes": ["BoltzTraP2 interpolated the bands from 1062 irreducible k-points. The sums over the Fermi surface are at 300 K, without spin–orbit coupling. The plasma frequency is Drude's, unscreened. All electrons are taken to have one mean free path λ, which isn't calculated. Correlations that make electrons heavier are left out.", "These are the figures of the magnetic order that is given, and can change much with that order.", "The remaining notes are on the crystal's structure and ground state.", "r²SCAN puts the magnetic metals Cr, Fe and Co too low in energy beside many of their compounds, so one that has been made can seem unstable, most of all where that element is among its competing phases.", "r²SCAN+rVV10 can give a metal moments that are too large, or that the real one lacks, and can choose the wrong order."], "structure": {"cell": {"a": 13.214, "b": 9.335, "c": 9.416, "beta": 134.37}, "sites": [["Cr", "4e", 0.25, 0.25, 0], ["Ru", "4f", 0.25, 0.25, 0.5], ["Sb", "4i", 0.1525, 0, 0.4868], ["Sb", "4i", 0.1519, 0, 0.7978], ["Sb", "8j", 0.0084, 0.3435, 0.1619], ["Sb", "8j", 0.1548, 0.3453, 0.6489]], "relaxed_in": "r²SCAN+rVV10", "starting_structure": "a calculated one from the Alexandria database"}, "values": {"plasma_frequency_eV": 1.64, "rms_fermi_velocity_1e5_m_per_s": 2.23, "resistivity_times_mean_free_path_1e-16_ohm_m2": 46.2, "lowest_plasma_frequency_eV": 1.43, "highest_plasma_frequency_eV": 1.79, "resistivity_times_mean_free_path_along_best_axis_1e-16_ohm_m2": 40.1, "resistivity_times_mean_free_path_along_worst_axis_1e-16_ohm_m2": 59.4, "spin_polarisation_of_current_percent": -2}, "ground_state": {"method": "r²SCAN+rVV10", "program": "dft", "energy_above_hull_meV_per_atom": 55, "magnetic_order": "ferromagnetic"}, "notes_on_the_results": {"notes": ["The plasma frequency is 1.79 eV at 14° from c, 1.67 along b and 1.43 at 14° from the normal to the bc plane, with a root mean square of 1.64.", "The resistivity times λ is 40.1 × 10⁻¹⁶ Ω m² at 12° from c, 43.3 along b and 59.4 at 12° from the normal to the bc plane, with a harmonic mean of 46.2.", "The mean plasma frequency is 1.14 eV for the majority spin and 1.17 eV for the minority spin, which add in squares. In these sums the two spins have 0.18 and 0.36 states per eV and atom, with root-mean-square velocities of 2.71 and 1.95 × 10⁵ m/s. With one relaxation time, the current's spin polarisation is 2%, in favour of the minority spin."]}, "run_times": {"this_property": ["r²SCAN+rVV10 single point with band energies, 8 runs (16 atoms, 256 k-points, spin-polarised): from 84 s (bands at 57 k-points) to 7.1 min (bands at 320 k-points) on 16 vCPUs, summing to 28 min.", "BoltzTraP2, band interpolation and Boltzmann transport, 4 runs (16 atoms, 12 bands): from 2 s (57 irreducible k-points) to 7 s (1,062 irreducible k-points) on 4 vCPUs (AMD EPYC), summing to 15 s.", "Together these used 7.5 vCPU-hours."]}}